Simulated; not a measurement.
{"formula": "NiMnO3", "space_group": "R-3", "property": "lattice thermal conductivity", "of": {"temperature_K": 600}, "method": {"name": "the phonons' Boltzmann equation with three-phonon, four-phonon and isotope scattering but none by spins, and wave-like tunnelling between branches, on forces from r²SCAN+U", "program": "The DFT code, phono3py 4.13 and FourPhonon 1.3, with our own scripts for the force constants", "known_error": "In our test of r²SCAN near 300 K on 44 crystals that are bonded in three dimensions, it lay typically 13% above single crystals' measured values and 50% above polycrystals', and one in ten was off by a factor of 2. None of those was a metal or a magnet, or held hydrogen."}, "notes": ["The crystal is taken as perfectly ordered, and any mixing of its elements on one kind of site, as in a solid solution, would usually lower the conductivity, and greatly if their masses differ widely.", "The conductivity is a mean over directions, for the perfect lattice as it is at 0 K, whether or not that survives to this temperature.", "The force constants were fitted to the forces in 142 randomly displaced supercells, with Born charges found by perturbation theory with PBEsol+U, on the crystal as relaxed in that, with a U of 3.9 eV on Mn and 6.2 eV on Ni.", "The forces are those of the ferrimagnetic state that was calculated, at 0 K. Heat that the spins carry is left out, and so is their scattering of phonons. That scattering would lower the lattice's part, above all where the spins are disordered. In our test at 300 K, MnF₂, MnO and MnTe, and NiO and Fe₂O₃ with a U, came out at 0.7 to 1.4 times their measured conductivities, but Cr₂O₃ at 3.4 times.", "The strongest bonds set the cubic forces' share, which says little of a loosely held atom.", "The carriers' medians are weighted by the heat that each mode carries, and that of the free path needn't be the product of the other two. These medians follow whichever modes still carry the heat, so more scattering can raise them.", "Branches are counted from the lowest at each wavevector.", "The phonons' mesh has 1,089 wavevectors, and a listed mode's share of the heat is that of all its equivalent wavevectors together. The modes nearest Γ also stand for the longer waves that the mesh misses, so their shares, and those of the lowest frequencies, depend on the mesh.", "Tunnelling between branches is in the conductivity, and is left out of the shares of the heat and of the medians.", "The grains' walls are taken to scatter every phonon. The values by axis within one grain have the bulk crystal's tunnelling.", "The heat capacity and the diffusivity too are the vibrations' alone.", "Wavevectors q are in the reciprocal axes of the conventional cell.", "The remaining notes are on the crystal's structure and ground state.", "In our tests on oxides, the gap in r²SCAN with a U missed measured ones by 0.5 eV on average, and was about as often too wide as too narrow.", "r²SCAN+U can choose the wrong magnetic order, or give one to a crystal that really has none."], "structure": {"cell": {"a": 4.908, "c": 13.618}, "sites": [["Ni", "6c", 0, 0, 0.1441], ["Mn", "6c", 0, 0, 0.3433], ["O", "18f", 0.0192, 0.3148, 0.2554]], "relaxed_in": "r²SCAN+U (U = 2.4 eV on Ni and 1.7 eV on Mn)", "starting_structure": "a calculated one from the Materials Project"}, "values": {"conductivity_W_per_m_K": 11, "conductivity_by_axis_W_per_m_K": {"a": 11, "b": 11, "c": 9.7}, "isotopically_pure_conductivity_W_per_m_K": 11, "conductivity_in_100_nm_grains_W_per_m_K": 7.0, "conductivity_by_axis_within_one_100_nm_grain_W_per_m_K": {"a": 7.3, "b": 7.3, "c": 6.3}, "frequency_below_which_heat_is_carried_in_100_nm_grains_cm-1": {"50%": 124, "90%": 258}, "percent_of_heat_by_the_lowest_three_branches_in_100_nm_grains": 79, "lattice_thermal_diffusivity_mm2_per_s": 2.7, "isochoric_heat_capacity_MJ_per_m3_K": 3.99, "heat_carriers": {"median_free_path_nm": 34, "median_speed_km_per_s": 4.2, "median_lifetime_ps": 7.4, "percent_of_heat_capacity_that_carries_half_the_heat": 0.69}, "frequency_below_which_heat_is_carried_cm-1": {"50%": 95, "90%": 217}, "percent_of_heat_by_frequency_cm-1": {"0 to 50": 17, "50 to 100": 35, "100 to 150": 26, "150 to 200": 10, "200 to 250": 4, "250 to 300": 3, "over 300": 4}, "percent_of_heat_by_branch": {"1": 29, "2": 29, "3": 29, "4": 3, "5": 1, "6": 2, "7 to 30": 9}, "modes_that_carry_the_most_heat": [{"branch": 3, "at": "q = (1/11, 0, 0)", "equivalent_wavevectors": 6, "frequency_cm-1": 58, "speed_km_per_s": 8.0, "lifetime_ps": 34, "percent_of_heat": 8.5}, {"branch": 2, "at": "q = (1/11, 0, 0)", "equivalent_wavevectors": 6, "frequency_cm-1": 33, "speed_km_per_s": 4.6, "lifetime_ps": 65, "percent_of_heat": 5.2}, {"branch": 1, "at": "q = (1/11, 0, 1/3)", "equivalent_wavevectors": 6, "frequency_cm-1": 46, "speed_km_per_s": 4.2, "lifetime_ps": 58, "percent_of_heat": 4.0}, {"branch": 1, "at": "q = (0, 1/11, 1/3)", "equivalent_wavevectors": 6, "frequency_cm-1": 46, "speed_km_per_s": 4.2, "lifetime_ps": 49, "percent_of_heat": 3.3}, {"branch": 3, "at": "q = (0, 0, 1/3)", "equivalent_wavevectors": 2, "frequency_cm-1": 60, "speed_km_per_s": 7.2, "lifetime_ps": 37, "percent_of_heat": 3.3}, {"branch": 3, "at": "q = (1/11, 0, 1/3)", "equivalent_wavevectors": 6, "frequency_cm-1": 83, "speed_km_per_s": 7.4, "lifetime_ps": 9.0, "percent_of_heat": 1.9}, {"branch": 3, "at": "q = (1/11, 1/11, 0)", "equivalent_wavevectors": 6, "frequency_cm-1": 99, "speed_km_per_s": 7.7, "lifetime_ps": 9.6, "percent_of_heat": 1.8}, {"branch": 1, "at": "q = (1/11, 0, 0)", "equivalent_wavevectors": 6, "frequency_cm-1": 31, "speed_km_per_s": 4.3, "lifetime_ps": 23, "percent_of_heat": 1.6}], "heat_capacity_weighted_anharmonic_linewidth_percent_of_frequency": 1.8, "cubic_forces_at_classical_thermal_displacements_percent_of_harmonic": 18, "four_phonon_percent_of_heat_carrying_phonons_scattering": 7, "tunnelling_percent_of_conductivity": 4}, "ground_state": {"method": "r²SCAN+U", "program": "dft", "energy_above_hull_meV_per_atom": 0, "magnetic_order": "ferrimagnetic"}, "notes_on_the_results": {"notes": ["The conductivity would be 7% higher without four-phonon scattering, and unchanged in the relaxation-time approximation.", "Our own correction for the longest sound waves, which phono3py's mesh samples poorly, gives 13% of the conductivity.", "Tunnelling isn't calculated again for the mean values without four-phonon scattering, with one isotope of each element and in grains, but is held at 0.41 W/(m K).", "By the fitted force constants, the lowest optical mode at Γ is 196 cm⁻¹, moving the atoms mostly along c, with 87% of its kinetic energy on Ni and 11% on Mn; and the lowest mode of the waves that double the cell, at q = (0, 0, 3/2), is 131 cm⁻¹, moving the atoms mostly perpendicular to c, with 56% of its kinetic energy on Mn, 31% on O and 13% on Ni.", "A separate calculation of its harmonic spectrum, by frozen waves, found no imaginary mode at its own wavevectors."]}, "run_times": {"this_property": ["Drawing of randomly displaced supercells: 1 s on 4 vCPUs (Intel Xeon).", "r²SCAN+U single point, 114 runs (spin-polarised): from 13 s (40 atoms, 12 k-points) to 43 s (50 atoms, 12 k-points) on 16 vCPUs (AMD EPYC), summing to 38 min.", "r²SCAN+U single point, 32 runs (spin-polarised): from 21 s (30 atoms, 9 k-points) to 37 s (40 atoms, 2×2×2 k-mesh) on 4 vCPUs (AMD EPYC), summing to 15 min.", "PBEsol+U single point, 2 runs (10 atoms, spin-polarised): 7 s (100 k-points) and 15 s (432 k-points) on 4 vCPUs (AMD EPYC).", "PBEsol+U relaxation (10 atoms, 100 k-points, spin-polarised, 5 steps): 12 s on 4 vCPUs (AMD EPYC).", "PBEsol+U single point with band energies, 2 runs (10 atoms, 432 k-points, spin-polarised): 10 s (bands at 133 k-points) and 11 s (bands at 141 k-points) on 16 vCPUs (AMD EPYC).", "PBEsol+U single point with band energies (10 atoms, 432 k-points, bands at 57 k-points, spin-polarised): 18 s on 4 vCPUs (AMD EPYC).", "PBEsol+U DFPT permittivity and Born charges with their ground state (10 atoms, 196 k-points, 256-point k-mesh for the field's response in a reduced basis, 840-point k-mesh for the sum of the electric susceptibility, spin-polarised): 3.2 min on 16 vCPUs (AMD EPYC).", "phono3py and FourPhonon, phonon Boltzmann transport with three-phonon scattering and randomly sampled four-phonon processes, after a fit of force constants to given forces (10 atoms, 1,089 three-phonon q-points): 4.0 min on 16 vCPUs (AMD EPYC).", "Together these used 13 vCPU-hours."]}}